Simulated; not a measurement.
{"formula": "NaLaTiO4", "space_group": "P4/nmm", "property": "elastic stiffness", "method": {"name": "r²SCAN, from the stresses under strains of about 1% with the atoms relaxed, at 0 K", "program": "dft", "known_error": "In our tests of r²SCAN on semiconductors and insulators without moments, the bulk modulus was typically 6% from the measured one (167 crystals), and the shear modulus 4%, mostly too high (57)."}, "notes": ["The constants are the independent ones, in Voigt's notation, with x along a and y in the plane of a and b.", "The first three moduli are a polycrystal's, as Hill's means of Reuss's and Voigt's bounds, and they give the sound speeds and the Debye temperature. The hydrostatic bulk modulus is a single crystal's, in the limit of zero pressure. The minimum conductivity is Cahill's estimate of what vibrations alone would carry in the same solid fully disordered, at high temperature, and isn't the crystal's.", "An elastically stable crystal can still have unstable vibrations.", "The remaining notes are on the crystal's structure and ground state.", "In a wide-gap oxide of Ti, V, Nb, Ta, Mo or W, the gap in r²SCAN is typically 0 to 15% below the measured edge of absorption, by our tests."], "structure": {"origin_choice": 2, "cell": {"a": 3.756, "c": 13.123}, "sites": [["Na", "2c", 0.25, 0.25, 0.0832], ["La", "2c", 0.25, 0.25, 0.3898], ["Ti", "2c", 0.25, 0.25, 0.777], ["O", "2c", 0.25, 0.25, 0.5709], ["O", "2c", 0.25, 0.25, 0.9094], ["O", "4f", 0.75, 0.25, 0.2593]], "relaxed_in": "r²SCAN", "starting_structure": "a calculated one from the Materials Project"}, "values": {"bulk_modulus_GPa": 123, "shear_modulus_GPa": 55.2, "young_modulus_GPa": 144, "poisson_ratio": 0.3, "elastically_stable": true, "elastic_constants_GPa": {"C11": 217, "C12": 68.8, "C13": 96.6, "C33": 154, "C44": 51.7, "C66": 76.0}, "density_g_per_cm3": 4.91, "hydrostatic_bulk_modulus_GPa": 122, "bulk_modulus_bounds_GPa": [122, 124], "shear_modulus_bounds_GPa": [52.8, 57.6], "universal_anisotropy_index": 0.46, "bulk_over_shear_modulus": 2.23, "young_moduli_along_x_y_z_GPa": [156, 156, 88.7], "linear_compressibilities_along_x_y_z_per_TPa": [2.27, 2.27, 3.64], "longitudinal_sound_speed_km_per_s": 6.32, "transverse_sound_speed_km_per_s": 3.35, "mean_sound_speed_km_per_s": 3.75, "debye_temperature_K": 472, "minimum_lattice_thermal_conductivity_W_per_m_K": 1.3}, "ground_state": {"method": "r²SCAN", "program": "dft", "energy_above_hull_meV_per_atom": 2, "magnetic_order": "none"}, "run_times": {"this_property": ["r²SCAN relaxation in a fixed cell for the elastic constants, 4 runs (14 atoms, 128 k-points, 6 steps): 12 to 25 s each on 16 vCPUs (AMD EPYC), summing to 71 s.", "r²SCAN relaxation in a fixed cell for the elastic constants (14 atoms, 128 k-points, 4 steps): 19 s on 4 vCPUs (AMD EPYC).", "Together these used 20 vCPU-minutes."]}}